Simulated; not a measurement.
{"formula": "Cu2MnSnSe4", "space_group": "I-42m", "property": "electric field gradients and quadrupole couplings", "method": {"name": "r²SCAN", "program": "dft", "known_error": "In our tests on 74 crystals, none a known magnet or with a U, 83 quadrupole couplings lay typically 10% from the measured ones, but small ones can be far off, and in four salts with nearly degenerate d orbitals Fe's Mössbauer splittings were mostly 1.6 to 3 times too large."}, "notes": ["The gradients are for atoms at rest. Vzz is the tensor's principal value of largest size. A coupling is the size of eQVzz/h, for the isotope's tabulated quadrupole moment Q (Stone, IAEA, INDC(NDS)-0833, 2021).", "Spin–orbit coupling is left out, which can move the gradients at and beside Sn. In our tests it moved some heavy elements' by next to nothing, and Bi's in Bi₂Se₃ by over half.", "The gradients are those of the magnetic state, whose order, uneven filling of the orbitals or slight distortion can give a site a gradient or an asymmetry that the structure's symmetry forbids. Where it makes a site's atoms differ, the largest is given. An NQR line leaves out the hyperfine field of that order, which would split it.", "The remaining notes are on the crystal's structure and ground state.", "The ground state's band edges weren't searched for again with spin–orbit coupling, so its gap with that may be too wide. The ground state's two gaps alone don't show whether spin–orbit coupling has inverted the bands.", "r²SCAN can choose the wrong magnetic order, or give one to a crystal that really has none."], "caution": "The crystal's structure or ground state is in some doubt; see the notes after the results.", "values": {"sites": {"Cu": {"Vzz_1e21_V_per_m2": -0.71, "asymmetry": 0.01, "Vzz_axis": "along c", "isotope": "63Cu", "quadrupole_coupling_size_MHz": 3.78, "highest_NQR_line_MHz": 1.89}, "Mn": {"Vzz_1e21_V_per_m2": 0.48, "asymmetry": 0.03, "isotope": "55Mn", "quadrupole_coupling_size_MHz": 3.84, "highest_NQR_line_MHz": 1.15}, "Sn": {"Vzz_1e21_V_per_m2": 0.08, "asymmetry": 0.29}, "Se": {"Vzz_1e21_V_per_m2": 26.1, "asymmetry": 0.01}}}, "structure": {"cell": {"a": 5.763, "c": 11.413}, "sites": [["Cu", "4d", 0, 0.5, 0.25], ["Mn", "2a", 0, 0, 0], ["Sn", "2b", 0, 0, 0.5], ["Se", "8i", 0.2468, 0.2468, 0.1362]], "relaxed_in": "r²SCAN", "starting_structure": "a calculated one from the Materials Project"}, "ground_state": {"method": "r²SCAN", "program": "dft", "energy_above_hull_meV_per_atom": 12, "magnetic_order": "antiferromagnetic"}, "notes_on_the_results": {"notes": ["By Löwdin's projections, Cu's d orbitals hold 9.82 electrons, and dxy + dx²−y² − (dxz + dyz)/2 − dz² is −0.03, with z along the axis of Vzz. These counts move charge from anions to cations, so they compare only between sites with like neighbours, and to about 0.03 electron. A positive imbalance makes Vzz more positive, but uneven p orbitals, which aren't counted, often outweigh it.", "The remaining notes are on the crystal's structure and ground state.", "Calculated moments can open a gap as narrow as this crystal's in one that is really a metal, as r²SCAN's do in TaSe₂, though a real gap may also be wider."]}, "run_times": {"this_property": ["r²SCAN single point with electric field gradients (16 atoms, 300 k-points, spin-polarised): 72 s on 16 vCPUs (AMD EPYC).", "r²SCAN single point (16 atoms, 300 k-points, spin-polarised): 66 s on 16 vCPUs (AMD EPYC).", "Together these used 37 vCPU-minutes."]}}